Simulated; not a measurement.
{"material": "amorphous SiO₂/largely crystalline HfO₂ with an oxide layer of 75% Ca and 25% Sn", "family": "dipole layers between amorphous silica and largely crystalline hafnia", "design": {"dopant": "Sn", "codopant": "Ca", "share": 75}, "added_cations_1e14_per_cm2": {"Ca": 5.44, "Sn": 1.81}, "method": "Learned potentials made this structure. NEP89 quenched the two films, and PET-MAD relaxed them, and then, with every mass set to 25 u, melted the middle of the stack at 5000 K, held it at 3200 K for 4.5 ps, cooled it to 1400 K in 9 ps and then to 100 K, and relaxed it. r²SCAN at 500 eV (PAW, Γ point, dipole correction) then relaxed it for up to 12 steps, towards 0.12 eV/Å. Atoms tagged 0 stayed where the potentials put them, and those tagged 2 moved as one body. The undoped stacks' and crystalline oxides' values were calculated beforehand in the DFT code, with the same PAW files. A threshold shift is the vacuum step of a blank, which is the same stack with a layer of HfO₂, less this stack's.", "check_against_measurements": "This method missed its check: for six elements, differences between mean shifts were 0.32 V off, where 0.25 was allowed and predicting no change gives 0.44. That supports a large change's direction, and not its size. The other quantities are unchecked. No measured shift was compared for Ca. No measured shift was compared for Sn.", "limits": "There is no silicon channel, gate metal or fixed charge, and the layer was put at the interface by hand. The potentials have no explicit long-range electrostatics. PET-MAD's energies favour large dipoles more than r²SCAN's do, so it probably exaggerates differences between layers. The slab's free faces can set its gap. The melt's height is fixed by an assumed volume for each oxide, which the added thickness mostly repeats.", "note": "This is one small glass. Its step scatters from glass to glass by 0.6 to 1.2 V, depending on the layer, so only the mean of many is a prediction. A state's shares are as the DFT code divides it among the atoms, and another division would give other shares.", "zero_of_the_shifts": "The blank only adds HfO₂ to HfO₂, which should shift nothing, yet its vacuum step lies 0.26 ± 0.05 V from that of the stack with no layer, for an unknown cause. So the zero of these shifts is unsure by about that much, and those from the blank were mostly more negative than the measured ones.", "threshold_shift_of_all_cells_V": {"mean": -0.666, "standard_error": 0.08, "cells": 123, "mean_from_the_stack_with_no_layer": -0.394}, "r2SCAN": {"vacuum_step_hafnia_less_silica_eV": -0.689, "slab_gap_eV": 3.997, "highest_filled_state_shares": {"O": 0.95, "Si": 0.0, "Hf": 0.05, "Sn": 0.0, "Ca": 0.0}, "lowest_empty_state_shares": {"O": 0.64, "Si": 0.12, "Hf": 0.07, "Sn": 0.1, "Ca": 0.07}, "threshold_shift_V": -0.601, "largest_force_left_eV_per_angstrom": 0.095, "dopants": {"Ca": {"effective_coordination_number": 4.64, "oxygen_bond_angstrom": 2.31, "share_of_its_oxygens_on_Si": 0.6, "share_of_its_oxygens_on_Hf": 0.56}, "Sn": {"effective_coordination_number": 5.45, "oxygen_bond_angstrom": 2.04, "share_of_its_oxygens_on_Si": 0.27, "share_of_its_oxygens_on_Hf": 0.64}}, "Si_O_Si_bridges": 41, "oxygens_on_one_Si": 14, "O_O_bonds": 0}, "structure_from_the_learned_potentials": {"cell_angstrom": [10.5, 10.5, 29.0], "elements": "O Si O Si O O O Si Si Si Si O O O O O O O Si O O O O O O O O Si Si O O O Si Si Si Si O O O O O Si O Si Si O O Si O O O Si Si Si O O Si O O O O O O O O O O Si Si O O Si O O O Hf Hf O O O O Hf Hf O O Hf O O O Hf Hf O Hf O O O O O O Hf Hf Hf O Hf Hf O O O O O O O O O Hf Hf Hf O O O O Hf Hf O O O Hf O O Hf O Hf Hf O Hf O O O O Hf O O O O Sn O Sn Ca O O O Ca O Ca Ca O O Ca O Ca O O", "tags": "000111001000100001110011001000101100001100001110000111111100111110111110122111221122221221111121112222111211111111122221222222111121212122122222111111111111111111", "positions_angstrom": [[5.39, 8.342, 6.021], [2.246, 3.444, 6.105], [2.34, 6.485, 8.089], [3.67, 8.961, 11.098], [1.02, 4.618, 13.372], [6.099, 7.838, 13.907], [1.194, 2.421, 5.387], [0.856, 8.887, 6.604], [8.897, 4.081, 9.718], [4.861, 2.137, 6.72], [2.404, 6.354, 6.46], [0.125, 1.775, 7.712], [0.473, 6.729, 9.94], [1.341, 10.381, 6.166], [5.27, 7.155, 8.337], [6.27, 3.005, 6.732], [5.158, 4.375, 8.58], [3.797, 2.834, 10.605], [9.795, 9.45, 12.177], [5.932, 6.263, 11.853], [3.773, 2.955, 5.812], [7.704, 4.504, 8.615], [8.378, 7.948, 15.286], [4.286, 5.814, 14.046], [3.962, 6.274, 6.091], [1.108, 8.76, 8.201], [2.638, 8.193, 10.159], [6.443, 4.4, 7.584], [5.823, 9.786, 6.635], [7.312, 9.922, 6.046], [7.488, 0.268, 10.418], [1.628, 7.661, 5.865], [7.386, 5.485, 12.144], [7.377, 1.747, 11.047], [0.986, 2.712, 8.692], [5.941, 8.342, 9.192], [6.418, 5.698, 6.592], [5.719, 9.681, 8.264], [0.315, 8.379, 12.755], [8.275, 9.246, 13.012], [4.353, 1.982, 8.271], [0.433, 1.247, 6.209], [5.031, 0.62, 6.161], [8.786, 10.09, 6.599], [9.566, 8.83, 16.057], [5.178, 8.741, 10.553], [3.81, 8.024, 12.523], [1.553, 7.498, 9.103], [9.752, 8.802, 6.336], [9.444, 0.815, 5.747], [1.853, 4.984, 5.77], [3.136, 1.291, 15.162], [2.743, 1.669, 11.089], [4.98, 6.931, 13.04], [9.61, 9.289, 10.584], [6.118, 2.211, 17.873], [7.731, 7.9, 13.812], [6.238, 2.549, 10.222], [0.121, 3.906, 9.34], [8.699, 10.322, 8.214], [7.528, 8.257, 9.48], [8.56, 5.187, 10.927], [7.125, 4.244, 13.033], [3.28, 0.078, 11.22], [1.549, 1.797, 9.942], [2.088, 3.343, 7.704], [2.222, 2.298, 12.466], [8.358, 9.665, 9.636], [4.885, 2.975, 9.437], [8.722, 2.652, 10.563], [7.233, 1.535, 12.642], [5.295, 6.881, 6.735], [7.242, 0.781, 15.594], [7.785, 0.69, 23.608], [7.457, 9.44, 21.795], [4.361, 5.939, 16.352], [7.501, 0.818, 17.615], [3.464, 8.906, 18.33], [10.226, 0.695, 23.558], [4.928, 9.446, 21.599], [0.854, 2.516, 17.913], [1.897, 7.703, 17.756], [1.095, 4.19, 22.084], [2.534, 4.189, 23.61], [4.975, 7.695, 23.557], [8.931, 5.94, 23.184], [9.194, 2.59, 14.353], [7.785, 4.19, 23.613], [2.208, 2.44, 21.796], [9.949, 2.498, 19.442], [7.215, 7.79, 18.177], [9.883, 10.167, 15.217], [7.189, 4.122, 18.135], [6.163, 0.681, 20.002], [2.535, 0.689, 23.61], [8.623, 2.724, 17.523], [8.296, 6.663, 12.916], [0.802, 0.791, 19.996], [7.457, 2.441, 21.797], [3.68, 5.939, 23.185], [3.68, 9.438, 23.184], [6.345, 4.192, 22.085], [6.087, 4.02, 19.817], [9.815, 5.972, 19.462], [10.081, 9.469, 19.444], [2.207, 9.44, 21.796], [3.267, 2.949, 18.704], [6.119, 7.876, 19.839], [8.777, 9.198, 17.468], [0.895, 7.678, 19.74], [0.888, 4.22, 19.929], [5.726, 7.301, 16.892], [4.204, 2.416, 14.576], [3.074, 7.601, 16.001], [4.954, 2.329, 19.543], [1.094, 0.69, 22.085], [8.931, 2.441, 23.186], [10.226, 4.195, 23.554], [10.18, 2.447, 21.6], [8.896, 0.694, 19.166], [7.786, 7.69, 23.61], [1.095, 7.69, 22.082], [8.93, 9.44, 23.184], [2.535, 7.689, 23.608], [10.179, 9.449, 21.598], [10.178, 5.949, 21.599], [4.924, 9.531, 19.53], [1.006, 9.722, 18.008], [8.822, 4.166, 19.648], [2.656, 3.824, 14.119], [2.207, 5.939, 21.796], [2.193, 0.887, 18.384], [6.344, 7.69, 22.084], [3.632, 0.662, 19.715], [6.344, 0.69, 22.084], [8.1, 5.962, 18.015], [7.458, 5.939, 21.798], [10.226, 7.695, 23.555], [6.201, 9.726, 17.873], [3.68, 2.439, 23.186], [4.93, 2.446, 21.602], [4.975, 4.194, 23.557], [4.976, 0.692, 23.556], [4.928, 5.949, 21.6], [2.047, 4.394, 18.192], [5.908, 4.579, 16.579], [8.572, 0.758, 14.072], [0.076, 6.282, 11.964], [8.852, 7.812, 19.6], [9.994, 0.503, 12.56], [3.236, 10.336, 14.502], [10.402, 3.274, 15.966], [2.645, 4.529, 16.04], [10.482, 2.727, 12.443], [6.42, 3.01, 14.684], [3.368, 0.914, 16.746], [3.252, 6.024, 18.121], [4.616, 9.3, 16.198], [1.745, 2.201, 15.031], [1.827, 8.66, 14.393], [0.565, 5.76, 17.828], [0.412, 7.969, 16.215]]}, "structure_after_r2SCAN": {"cell_angstrom": [10.5, 10.5, 29.0], "elements": "O Si O Si O O O Si Si Si Si O O O O O O O Si O O O O O O O O Si Si O O O Si Si Si Si O O O O O Si O Si Si O O Si O O O Si Si Si O O Si O O O O O O O O O O Si Si O O Si O O O Hf Hf O O O O Hf Hf O O Hf O O O Hf Hf O Hf O O O O O O Hf Hf Hf O Hf Hf O O O O O O O O O Hf Hf Hf O O O O Hf Hf O O O Hf O O Hf O Hf Hf O Hf O O O O Hf O O O O Sn O Sn Ca O O O Ca O Ca Ca O O Ca O Ca O O", "tags": "000111001000100001110011001000101100001100001110000111111100111110111110122111221122221221111121112222111211111111122221222222111121212122122222111111111111111111", "positions_angstrom": [[5.39, 8.342, 6.021], [2.246, 3.444, 6.105], [2.34, 6.485, 8.089], [3.671, 9.028, 11.029], [1.135, 4.767, 13.224], [6.171, 8.006, 13.761], [1.194, 2.421, 5.387], [0.856, 8.887, 6.604], [8.91, 4.12, 9.696], [4.861, 2.137, 6.72], [2.404, 6.354, 6.46], [0.125, 1.775, 7.712], [0.473, 6.713, 9.915], [1.341, 10.381, 6.166], [5.27, 7.155, 8.337], [6.27, 3.005, 6.732], [5.158, 4.375, 8.58], [3.803, 2.905, 10.573], [9.855, 9.575, 12.055], [6.03, 6.447, 11.697], [3.773, 2.955, 5.812], [7.704, 4.504, 8.615], [8.48, 8.212, 15.159], [4.394, 5.94, 13.84], [3.962, 6.274, 6.091], [1.108, 8.76, 8.201], [2.643, 8.207, 10.136], [6.443, 4.4, 7.584], [5.823, 9.786, 6.635], [7.312, 9.922, 6.046], [7.514, 0.271, 10.408], [1.628, 7.661, 5.865], [7.429, 5.598, 12.063], [7.401, 1.77, 10.985], [0.986, 2.712, 8.692], [5.941, 8.342, 9.192], [6.418, 5.698, 6.592], [5.719, 9.681, 8.264], [0.403, 8.535, 12.638], [8.348, 9.354, 12.846], [4.353, 1.982, 8.271], [0.433, 1.247, 6.209], [5.031, 0.62, 6.161], [8.786, 10.09, 6.599], [9.74, 9.126, 15.798], [5.182, 8.796, 10.524], [3.838, 8.142, 12.462], [1.553, 7.498, 9.103], [9.752, 8.802, 6.336], [9.444, 0.815, 5.747], [1.853, 4.984, 5.77], [3.313, 1.552, 14.894], [2.781, 1.714, 11.052], [5.067, 7.09, 12.885], [9.662, 9.282, 10.482], [6.299, 2.646, 17.473], [7.81, 8.061, 13.693], [6.244, 2.518, 10.152], [0.121, 3.906, 9.34], [8.699, 10.322, 8.214], [7.525, 8.253, 9.476], [8.616, 5.248, 10.887], [7.053, 4.367, 12.909], [3.295, 0.131, 11.123], [1.558, 1.826, 9.936], [2.088, 3.343, 7.704], [2.278, 2.347, 12.416], [8.361, 9.658, 9.622], [4.895, 2.981, 9.418], [8.717, 2.688, 10.495], [7.257, 1.627, 12.576], [5.295, 6.881, 6.735], [7.442, 1.056, 15.438], [8.046, 1.102, 23.227], [7.718, 9.852, 21.414], [4.569, 6.267, 16.101], [7.65, 1.184, 17.482], [3.709, 9.184, 18.02], [10.487, 1.107, 23.176], [5.19, 9.858, 21.217], [1.055, 2.917, 17.563], [2.121, 8.049, 17.447], [1.356, 4.602, 21.702], [2.795, 4.601, 23.229], [5.237, 8.107, 23.176], [9.192, 6.352, 22.802], [9.383, 2.842, 14.059], [8.046, 4.602, 23.231], [2.469, 2.852, 21.415], [10.167, 2.893, 19.097], [7.447, 8.158, 17.842], [10.072, 10.392, 14.873], [7.436, 4.521, 17.816], [6.445, 1.094, 19.547], [2.796, 1.101, 23.228], [8.833, 3.08, 17.251], [8.347, 6.739, 12.895], [1.06, 1.193, 19.616], [7.718, 2.853, 21.415], [3.941, 6.351, 22.804], [3.942, 9.85, 22.802], [6.606, 4.603, 21.704], [6.31, 4.418, 19.457], [10.033, 6.367, 19.121], [10.34, 9.855, 19.081], [2.468, 9.852, 21.414], [3.479, 3.311, 18.319], [6.369, 8.264, 19.498], [9.019, 9.601, 17.198], [1.137, 8.076, 19.389], [1.116, 4.606, 19.575], [5.917, 7.624, 16.626], [4.356, 2.678, 14.28], [3.281, 7.908, 15.685], [5.167, 2.734, 19.165], [1.355, 1.102, 21.703], [9.192, 2.852, 22.804], [10.487, 4.607, 23.173], [10.441, 2.859, 21.218], [9.134, 1.074, 18.907], [8.047, 8.102, 23.228], [1.356, 8.102, 21.7], [9.192, 9.852, 22.803], [2.796, 8.1, 23.227], [10.44, 9.861, 21.217], [10.44, 6.361, 21.217], [5.139, 9.893, 19.159], [1.27, 10.1, 17.637], [9.048, 4.568, 19.331], [2.85, 4.102, 13.929], [2.468, 6.351, 21.414], [2.417, 1.307, 18.019], [6.606, 8.102, 21.703], [3.885, 1.045, 19.322], [6.605, 1.101, 21.702], [8.348, 6.343, 17.664], [7.719, 6.351, 21.416], [10.487, 8.107, 23.173], [6.403, 10.048, 17.52], [3.941, 2.851, 22.804], [5.191, 2.858, 21.22], [5.236, 4.606, 23.175], [5.237, 1.104, 23.175], [5.19, 6.361, 21.219], [2.236, 4.755, 17.854], [6.135, 4.956, 16.267], [8.705, 1.024, 13.892], [0.11, 6.412, 11.972], [9.096, 8.199, 19.264], [10.024, 0.657, 12.303], [3.388, 10.614, 14.204], [10.576, 3.67, 15.618], [2.817, 4.856, 15.791], [10.641, 2.873, 12.185], [6.507, 3.195, 14.652], [3.683, 1.163, 16.447], [3.471, 6.36, 17.845], [4.851, 9.596, 15.843], [1.95, 2.487, 14.92], [1.969, 8.96, 14.157], [0.78, 6.139, 17.501], [0.575, 8.258, 15.946]]}, "run_times": ["melt and quench of 2 cells with the learned potential PET-MAD, 64 runs (162 atoms): 1,901 to 6,134 s each on 4 vCPUs (AMD EPYC, Intel Xeon).", "r²SCAN relaxation, 128 runs (162 atoms): 123 to 1,045 s each on 16 vCPUs (AMD EPYC, Intel Xeon).", "HSE06 single point, 4 runs (162 atoms): 644 to 1,051 s each on 16 vCPUs (Intel Xeon)."]}